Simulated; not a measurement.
{"formula": "In2(HPO3)3", "space_group": "P6_3/m", "property": "band gap under pressure", "method": {"name": "r²SCAN, from cells of slightly less and more volume with the shape and atoms relaxed, at 0 K", "program": "dft", "known_error": "In our tests of r²SCAN on nine mostly stiff crystals without moments, the gap's dE/d ln V was on average 1.0 eV from the measured one and its dE/dP 7 meV per GPa, though a soft crystal's error per GPa can be many times that."}, "notes": ["The remaining notes are on the crystal's structure and ground state.", "The gap in r²SCAN is typically 20 to 30% too narrow, by our tests."], "caution": "Some of these results are doubtful; see the notes after them.", "values": {"gap_slope_with_pressure_meV_per_GPa": null, "gap_slope_with_log_volume_eV": null, "least_direct_gap_slope_with_log_volume_eV": null, "hydrostatic_bulk_modulus_GPa": 17.5}, "structure": {"cell": {"a": 8.318, "c": 7.731}, "sites": [["In", "4f", "1/3", "2/3", 0.0432], ["H", "6h", 0.0293, 0.1863, 0.25], ["P", "6h", 0.3483, 0.0404, 0.25], ["O", "6h", 0.1301, 0.5073, 0.25], ["O", "12i", 0.1508, 0.7292, 0.5844]], "relaxed_in": "r²SCAN", "starting_structure": "a measured one from the Crystallography Open Database"}, "ground_state": {"method": "r²SCAN", "program": "dft", "energy_above_hull_meV_per_atom": 0, "band_gap_eV": 5.45, "magnetic_order": "none"}, "notes_on_the_results": {"notes": ["With 2% less and more volume (steps of 0.02 in ln V), and the shape and atoms relaxed, the pressure changes by +0.37 and −0.33 GPa, which is a bulk modulus of 17.5 GPa. Each 1% of volume changes a by 0.47% and c by 0.06%.", "The r²SCAN gap changes by +8 meV when squeezed and by −17 meV when stretched. Those make no single slope. The squeezed side alone gives a dE/d ln V of −0.39 eV and the stretched side −0.84, and neither counts as a result.", "The least direct gap changes by −7 meV when squeezed and by −16 meV when stretched. Those make no single slope. The squeezed side alone gives a dE/d ln V of 0.33 eV and the stretched side −0.78, and neither counts as a result."]}, "run_times": {"this_property": ["r²SCAN relaxation in a fixed cell, 5 runs (34 atoms, 5×5×5 k-mesh): from 14 s (4 steps) to 28 s (6 steps) on 16 vCPUs (AMD EPYC), summing to 97 s.", "r²SCAN single point with band energies, 3 runs (34 atoms, 3×3×3 k-mesh, bands at 22 k-points): 10 to 12 s each on 16 vCPUs (AMD EPYC), summing to 34 s.", "Together these used 35 vCPU-minutes."]}}